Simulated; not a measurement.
{"formula": "Ta2Nb4C3As3", "space_group": "C2/c", "property": "orbital make-up of the electronic states", "method": {"name": "r²SCAN, with Löwdin's projections of the states", "program": "our DFT code", "known_error": "In our tests on 61 crystals, our DFT code and VASP agreed within 0.05 eV on a centre and 1 point on a share nine times in ten, but another choice of orbitals often changes a share by 10 to 60% of itself, and typically moves a centre by 0.1 eV, or by 0.3 for an early metal's d and 0.7 for a metal's p."}, "notes": ["Our DFT code projects the states on free atoms' orbitals, made orthogonal by Löwdin's method, and our own script averages over energy, so counts and shares are approximate.", "A shell's centre is the mean energy of the middle 80% of its filled states, over all its element's atoms, and its marks are the means around their 10% and 90% points. Its count includes its share of the bonds, so a formally empty shell has one too.", "Energies are from the Fermi level, and states are counted down to −17 eV. A shell may have gaps between its marks, so its centre is a mean and needn't be a level. Weight in a distant band can pull a mark far out, and the centre too.", "Densities of states are of both spins, and are converged to about 5%, except beside narrow peaks and in dips. Those at the Fermi level are averaged over about 0.1 eV, so beside a steep edge they take in its tail.", "The rest of the states lies in shells that aren't named, such as most elements' outer s, or in no orbital, as between the atoms. Most metals' empty p shells aren't projected on, so their neighbours' counts and shares take in part of that weight.", "These states are calculated without spin–orbit coupling, which would split Ta 5d."], "structure": {"cell": {"a": 10.027, "b": 5.79, "c": 12.307, "beta": 105.75}, "sites": [["Ta", "8f", 0.0539, 0.0852, 0.9062], ["Nb", "8f", 0.1148, 0.4203, 0.0942], ["Nb", "8f", 0.2168, 0.4143, 0.4058], ["C", "4c", 0.25, 0.25, 0], ["C", "8f", 0.081, 0.2433, 0.5], ["As", "4e", 0, 0.5836, 0.25], ["As", "8f", 0.1664, 0.0835, 0.2494]], "relaxed_in": "r²SCAN", "starting_structure": "a calculated one from the Open Quantum Materials Database"}, "values": {"filled_shells": {"Ta 5d": {"electrons_per_atom": 3.9, "centre_eV": null, "lower_mark_eV": null, "upper_mark_eV": -1.1}, "Nb 4d": {"electrons_per_atom": 4.1, "centre_eV": -3.8, "lower_mark_eV": null, "upper_mark_eV": -0.9}, "C 2p": {"electrons_per_atom": 3.2, "centre_eV": -4.92, "lower_mark_eV": -6.6, "upper_mark_eV": -3.2}, "As 4s": {"electrons_per_atom": 1.5, "centre_eV": -12.1, "lower_mark_eV": -13.4, "upper_mark_eV": -8.9}, "As 4p": {"electrons_per_atom": 3.6, "centre_eV": -4.17, "lower_mark_eV": -6.6, "upper_mark_eV": -1.7}}, "states_at_the_fermi_level_per_eV_per_atom": 0.31, "mean_states_per_eV_per_atom_in_ranges_from_the_fermi_level": {"−1.5 to 0 eV": 0.28, "−0.3 to 0 eV": 0.31, "0 to 0.3 eV": 0.34, "0 to 1.5 eV": 0.5}, "shares_at_the_fermi_level_percent": {"Nb 4d": 57, "Ta 5d": 21, "As 4p": 12, "C 2p": 6, "As 4s": 1, "the rest": 3}, "states_at_the_fermi_level_per_eV_per_atom_of_its_element": {"Ta 5d": 0.39, "Nb 4d": 0.53, "C 2p": 0.076, "As 4s": 0.015, "As 4p": 0.15}}, "ground_state": {"method": "r²SCAN", "program": "our DFT code", "energy_above_hull_meV_per_atom": 23, "magnetic_order": "none"}, "notes_on_the_results": {"notes": ["Part of Ta 5d lies far down, among the s bands, which pull its lower mark down to −9.7 eV, and can pull its centre too, which comes out at −4.11 eV, so neither is given as a value.", "Part of Nb 4d lies far down, among the s bands, which pull its lower mark down to −9.1 eV, so that isn't given as a value.", "Within 1.5 eV of the Fermi level the density of states, per eV and atom and averaged over about 0.1 eV, is highest (0.83) at the upper end of that range. Within 1.5 eV of the Fermi level it is lowest (0.19) at −1.05 eV."]}, "run_times": {"this_property": ["Our DFT code, r²SCAN single point with density of states (24 atoms, 147 k-points, 1,014-point k-mesh for the density of states): 70 s on 16 vCPUs (AMD EPYC)."]}}